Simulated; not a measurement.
{"formula": "Ce2PaS6", "space_group": "Immm", "property": "orbital make-up of the electronic states", "method": {"name": "r²SCAN, with Löwdin's projections of the states", "program": "our DFT code", "known_error": "In our tests on 61 crystals, our DFT code and VASP agreed within 0.05 eV on a centre and 1 point on a share nine times in ten, but another choice of orbitals often changes a share by 10 to 60% of itself, and typically moves a centre by 0.1 eV, or by 0.3 for an early metal's d and 0.7 for a metal's p."}, "notes": ["Our DFT code projects the states on free atoms' orbitals, made orthogonal by Löwdin's method, and our own script averages over energy, so counts and shares are approximate.", "A shell's centre is the mean energy of the middle 80% of its filled states, over all its element's atoms, and its marks are the means around their 10% and 90% points. Its count includes its share of the bonds, so a formally empty shell has one too.", "Energies are from the Fermi level, and states are counted down to −12 eV, or −17 for Ce 5d, Pa 6d and S 3p. A shell may have gaps between its marks, so its centre is a mean and needn't be a level. Weight in a distant band can pull a mark far out, and the centre too.", "In reality the 5f states of Pa are much changed by spin–orbit coupling and by correlation, which are left out, so their figures are only a rough guide.", "Densities of states are of both spins, and are converged to about 5%, except beside narrow peaks and in dips. Those at the Fermi level are averaged over about 0.1 eV, so beside a steep edge they take in its tail.", "The rest of the states lies in shells that aren't named, such as most elements' outer s, or in no orbital, as between the atoms. Most metals' empty p shells aren't projected on, so their neighbours' counts and shares take in part of that weight.", "The d shells of Ce and Pa are wide enough to take in part of the neighbours' states, so their weight in the filled states and at the Fermi level can be too high.", "These states are calculated without spin–orbit coupling, which would split Ce 4f.", "The remaining notes are on the crystal's structure and ground state.", "Few compounds of Pa have been made, so a missing competing phase is likelier than usual.", "r²SCAN leaves the 4f electron of trivalent Ce at the Fermi level, which can make an insulator a metal. A partly filled 4f shell has several states in r²SCAN, and a calculation can end in one that is up to 0.1 eV per atom above the lowest.", "r²SCAN can give a metal moments that are too large, or that the real one lacks, and can choose the wrong order."], "caution": "The crystal's structure or ground state is in some doubt; see the notes after the results.", "structure": {"cell": {"a": 4.672, "b": 6.592, "c": 13.79}, "sites": [["Ce", "4i", 0, 0, 0.3329], ["Pa", "2a", 0, 0, 0], ["S", "4h", 0, 0.2634, 0.5], ["S", "8l", 0, 0.2459, 0.1612]], "relaxed_in": "r²SCAN", "starting_structure": "a calculated one from the Alexandria database"}, "values": {"filled_shells": {"Ce 5d": {"electrons_per_atom": 1.9, "centre_eV": null, "lower_mark_eV": null, "upper_mark_eV": -1.5}, "Ce 4f": {"electrons_per_atom": 1.1, "centre_eV": -0.93, "lower_mark_eV": -2.7, "upper_mark_eV": 0.0}, "Pa 6d": {"electrons_per_atom": 2.6, "centre_eV": null, "lower_mark_eV": null, "upper_mark_eV": -2.0}, "Pa 5f": {"electrons_per_atom": 1.7, "centre_eV": -2.14, "lower_mark_eV": -3.6, "upper_mark_eV": -1.2}, "S 3p": {"electrons_per_atom": 4.4, "centre_eV": -2.84, "lower_mark_eV": -4.4, "upper_mark_eV": -1.3}}, "states_at_the_fermi_level_per_eV_per_atom": 0.65, "mean_states_per_eV_per_atom_in_ranges_from_the_fermi_level": {"−1.5 to 0 eV": 0.57, "−0.3 to 0 eV": 0.36, "0 to 0.3 eV": 0.38, "0 to 1.5 eV": 2.57}, "shares_at_the_fermi_level_percent": {"Ce 4f": 92, "S 3p": 4, "Pa 5f": 2, "Ce 5d": 1, "the rest": 1}, "states_at_the_fermi_level_per_eV_per_atom_of_its_element": {"Ce 5d": 0.028, "Ce 4f": 2.7, "Pa 6d": 0.019, "Pa 5f": 0.12, "S 3p": 0.038}}, "ground_state": {"method": "r²SCAN", "program": "our DFT code", "energy_above_hull_meV_per_atom": 0, "magnetic_order": "antiferromagnetic", "kind_of_order_is_decided_in_this_method": false}, "notes_on_the_results": {"notes": ["Part of Ce 5d lies far down, among the s bands, which pull its lower mark down to −12.4 eV, and can pull its centre too, which comes out at −4.43 eV, so neither is given as a value.", "Part of Pa 6d lies far down, among the s bands, which pull its lower mark down to −12.6 eV, and can pull its centre too, which comes out at −5.43 eV, so neither is given as a value.", "Within 1.5 eV of the Fermi level the density of states, per eV and atom and averaged over about 0.1 eV, is highest (6.30) at +1.20 eV. It stays above half of that from +0.88 to +1.43 eV. Unaveraged, it is under 0.002, as in a gap or a very light band, from about −0.87 to −0.12 eV.", "The remaining notes are on the crystal's structure and ground state.", "The magnetic order is undecided, since the lowest states are too close to rank with confidence."]}, "run_times": {"this_property": ["Our DFT code, r²SCAN single point with density of states (18 atoms, 144 k-points, 700-point k-mesh for the density of states, spin-polarised): 50 s on 16 vCPUs (AMD EPYC)."]}}